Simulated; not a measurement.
{"material": "amorphous Zr₅₇Ir₂₆Ta₁₇", "nominal_atomic_percent": {"Ir": 26.0, "Ta": 17.0, "Zr": 57.0}, "how_its_cells_were_made": "The learned potential PET-MAD-S 1.6 cooled 6 melts of about 100 atoms (starting temperature 2500 to 2800 K) at 20 to 22 K/ps, with its pressure corrected to DFT's, to 45% of their starting temperature, and then to 300 K in a few ps. VASP, in r²SCAN at one k-point, without spin, then relaxed each glass's atoms and volume at 0 K. So fast a quench leaves more disorder than a real glass has, and the composition may really crystallise or unmix.", "cell": "Number 4 of 6. One cell's values scatter about the glass's.", "atoms_in_the_cell": {"Ir": 27, "Ta": 17, "Zr": 58}, "structure": {"method": "A learned potential's quench, relaxed in r²SCAN by VASP.", "cubic_cell_side_angstrom": 12.714, "positions_angstrom": {"Ir": [[10.96, 3.94, 8.85], [10.35, 9.17, 9.74], [1.73, 10.87, 9.88], [0.78, 8.2, 2.51], [12.1, 12.04, 5.81], [4.3, 6.7, 2.05], [2.79, 6.97, 9.97], [6.57, 3.51, 12.66], [7.84, 5.66, 12.19], [7.61, 12.53, 2.43], [2.87, 2.11, 5.67], [10.13, 1.48, 5.64], [8.27, 9.77, 12.05], [10.91, 9.05, 2.66], [9.34, 7.37, 0.69], [9.35, 6.15, 8.58], [0.41, 6.28, 11.66], [5.14, 6.36, 5.58], [6.8, 11.22, 7.68], [9.2, 1.68, 9.77], [5.03, 1.83, 3.83], [4.31, 10.23, 0.75], [5.52, 8.0, 9.37], [5.59, 3.83, 8.94], [10.4, 1.29, 12.22], [1.14, 6.6, 6.69], [7.56, 7.74, 5.06]], "Ta": [[6.54, 10.36, 10.07], [3.79, 1.65, 8.37], [3.46, 10.38, 5.44], [10.08, 9.08, 5.12], [0.82, 4.17, 0.51], [4.06, 11.42, 8.53], [9.73, 3.71, 4.3], [11.89, 6.56, 1.27], [9.83, 1.65, 2.56], [1.76, 5.67, 2.57], [6.58, 11.33, 0.33], [9.54, 6.23, 6.0], [2.37, 2.0, 12.48], [2.72, 9.79, 2.79], [11.56, 4.29, 6.42], [4.92, 2.5, 11.0], [12.13, 4.15, 2.95]], "Zr": [[8.01, 7.6, 10.44], [6.71, 0.99, 8.76], [2.28, 12.51, 3.98], [3.6, 5.54, 7.76], [0.39, 5.59, 9.02], [12.15, 6.78, 4.49], [7.22, 4.91, 4.76], [5.44, 3.11, 6.41], [1.59, 4.41, 5.23], [9.96, 3.93, 0.74], [0.5, 9.76, 5.13], [6.79, 5.98, 1.9], [4.34, 4.57, 3.83], [4.69, 12.47, 11.04], [7.65, 1.15, 4.92], [1.21, 9.39, 0.15], [5.47, 8.52, 3.57], [9.32, 11.67, 10.12], [8.5, 8.9, 7.69], [7.39, 10.6, 5.09], [7.64, 1.18, 12.04], [5.22, 11.6, 3.2], [8.12, 4.05, 10.16], [2.34, 12.08, 0.6], [12.21, 11.94, 11.53], [1.17, 2.91, 7.87], [1.71, 12.5, 7.02], [4.04, 4.18, 0.74], [2.29, 2.51, 2.73], [0.31, 8.57, 10.18], [11.5, 7.83, 7.42], [12.41, 1.51, 1.32], [12.05, 10.79, 8.32], [4.84, 1.1, 1.19], [2.8, 7.49, 4.84], [11.35, 1.18, 8.25], [10.64, 6.11, 11.07], [6.03, 8.28, 0.22], [12.6, 1.79, 4.81], [5.41, 8.84, 6.87], [4.91, 0.08, 6.13], [3.71, 9.42, 10.88], [6.8, 6.05, 7.77], [12.1, 2.93, 10.93], [8.7, 3.2, 7.25], [8.26, 9.44, 2.37], [9.39, 11.82, 6.96], [1.66, 0.73, 9.97], [10.14, 11.83, 3.96], [10.89, 9.26, 12.43], [2.27, 8.87, 7.78], [9.48, 6.56, 3.18], [2.76, 6.92, 12.65], [9.72, 11.9, 0.83], [5.28, 5.79, 10.84], [12.62, 11.15, 2.23], [7.12, 2.86, 2.4], [2.54, 4.18, 10.59]]}}, "density": {"method": "The volume that VASP's r²SCAN gave after the learned potential's quench.", "known_error": "Against 31 measured amorphous metals it was 3% high on average, and its root-mean-square error in a change was 9%.", "g_per_cm3": 11.0}, "resistivity": {"method": "Calculated by the Kubo–Greenwood formula, in r²SCAN without spin, by our plane-wave PAW DFT code, at 500 eV on a shifted 3×3×3 mesh. The formula's delta function is broadened to a half-width of 0.1 eV at 1/e of its height. The conductivity is averaged over the axes. The structure is VASP's relaxed one, with no thermal motion, so the temperature enters only by the Fermi function. Spin–orbit coupling, localisation beyond the cell, and a real sample's impurities, voids and surfaces are left out.", "known_error": "It narrowly missed our bar on 93 measured amorphous metals with under 40% of Mn, Fe and Co. It was about 10% low on average, and the root-mean-square error of the logarithm was 26% (32% among films), against 53% for one constant. By a split made afterwards, the 71 that are based on transition metals give 21% against 28%, with 83% of clearly different pairs in the right order, where our bar is 85%. All ten that measure over 300 µΩ cm came out at 0.4 to 0.7 of that. Only one of the 93 held nitrogen, and none was a boride or phosphide of an early transition metal.", "cautions": ["Some of these results are doubtful; see the notes after them."], "at_300_k_microohm_cm": 165.0, "at_other_broadenings_microohm_cm": {"0.05 eV": 170.0, "0.2 eV": 158.0, "0.4 eV": 152.0}, "notes_on_the_results": {"cautions": ["In this cell, the program found no broadening at which the conductivity is level at 300 K.", "Among the checked alloys that were calculated at 100 to 200 µΩ cm, one constant did as well as this method (22%), so a small difference from another such alloy may not be real."]}}, "density_of_states": {"method": "Our sums over the same levels, in r²SCAN without spin, by our plane-wave PAW DFT code, each broadened by exp(−x²/s²) with s = 0.15 eV, and counting both spins.", "known_error": "It wasn't checked against measurements. A measured Sommerfeld coefficient is larger than the bare one, by the electrons' coupling to vibrations and spins.", "at_the_fermi_level_per_ev_and_atom": 0.86}, "run_times": ["r²SCAN ground state and Kubo–Greenwood sums in our DFT code (102 atoms): 505 s on 16 vCPUs (AMD EPYC)."]}